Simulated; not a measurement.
{"material": "amorphous Si₆₀La₂₆Al₁₄ oxide", "family": "silicate glasses and oxynitrides", "design": {"base": "Si", "second": "La", "second_percent": 26, "third": "Al", "third_percent": 14, "fourth": null, "fourth_percent": 0, "nitrogen": 0}, "nominal_atomic_percent": {"Al": 5.0, "La": 9.29, "O": 64.29, "Si": 21.43}, "method": "One cell of this glass, which learned potentials quenched from the melt and DFT then relaxed. One cell's values scatter about the glass's. Springs kept the hot anions from pairing. So fast a quench leaves more disorder than a real glass has, and the composition may really crystallise or unmix. VASP then calculated the cells in r²SCAN+rVV10 at one k-point, without spin. A learned potential proposes how the ions follow a strain or a field, and directions in which it slides are pinned. That can leave one cell's modulus a fifth too high. The moduli are Voigt's averages, an upper bound. Neighbours are counted within 1.32 times the cation's usual distance to its three nearest anions, and their means are over the cations. The mean bond length averages each kind of bond's median. The formation energy is from the elements' crystals and molecules, with no correction. The electrons' responses are plain r²SCAN's. The spectrum is of independent electrons on a finer mesh, with the empty bands raised by HSE06's shift. Tauc's line is fitted where α is 30,000 to 200,000 per cm, and no gap is given where it ends well below the cells' lowest transitions. The index is at 633 nm, from ε∞ in a finite field, with that spectrum's dispersion.", "check_against_measurements": {"summary": "Against measurements on dense films and bulk glasses of oxides and oxynitrides, this method's mean error, and its root-mean-square error in a change, were: density 1% low and 5% (45 cases); Young's modulus 18% low and 21% (29 cases); index 1% high and 3% (34 cases); dielectric constant κ 3% low and 37% (76 cases); Tauc gap 13% low and 23% (31 cases, and 1 with no value). Over amorphous materials of all sorts, they were 1% high and 2% for 50 bond lengths, and 1% high and 13% for 53 coordination numbers. No formation energy or thermal conductivity was compared.", "properties": {"density": {"bar": "met", "least_change_taken_as_resolved": "12%"}, "Young's modulus": {"bar": "missed, with an error in a change of 21% (23% among films), against a bar of 11% and 64% for predicting no change", "least_change_taken_as_resolved": "26%"}, "refractive index": {"bar": "missed, with an error in a change of 4.1% among films, against a bar of 3.5% and 19% for predicting no change", "least_change_taken_as_resolved": "7%"}, "dielectric constant κ": {"bar": "missed, with an error in a change of 37% (45% among films), against a bar of 15% and 90% for predicting no change", "least_change_taken_as_resolved": "57%"}, "Tauc gap": {"bar": "missed, with an error in a change of 23%, against a bar of 9% and 39% for predicting no change", "least_change_taken_as_resolved": "26%"}, "mean bond length": {"bar": "missed, with an error in a change of 2.7% among films, against a bar of 2% and 22% for predicting no change", "least_change_taken_as_resolved": "4%"}, "mean coordination number": {"bar": "missed, with an error in a change of 13% (15% among films), against a bar of 10% and 69% for predicting no change", "least_change_taken_as_resolved": "17%"}}}, "atoms_in_the_cell": {"Al": 5, "La": 9, "O": 63, "Si": 21}, "density_g_per_cm3": 3.697, "youngs_modulus_gpa": 78.392, "mean_coordination": 4.886, "mean_bond_length_angstrom": 1.985, "formation_energy_ev_per_atom": -3.247, "static_dielectric_constant": 8.92, "refractive_index": 1.681, "tauc_gap_ev": 6.698, "bulk_modulus_gpa": 63.367, "shear_modulus_gpa": 30.295, "electronic_dielectric_constant": 2.785, "hse06_gap_between_levels_at_gamma_ev": 5.987, "failures": [], "structure_from_the_learned_potential": {"cubic_cell_side_angstrom": 11.07, "positions_angstrom": {"Al": [[9.119, 0.087, 10.99], [2.212, 8.282, 2.401], [0.768, 8.893, 8.176], [5.435, 0.808, 2.774], [3.712, 10.03, 4.604]], "La": [[10.084, 7.659, 3.323], [4.852, 3.044, 9.454], [10.681, 4.653, 6.339], [10.504, 2.611, 2.839], [6.607, 7.039, 6.471], [3.337, 2.892, 1.829], [10.979, 0.702, 6.447], [6.409, 9.651, 9.188], [7.339, 10.159, 4.972]], "O": [[8.685, 0.619, 9.367], [4.867, 5.179, 8.524], [0.86, 10.647, 8.601], [0.786, 1.607, 10.186], [6.203, 1.207, 8.718], [7.419, 2.788, 10.384], [0.661, 4.148, 10.014], [2.77, 6.364, 9.758], [1.42, 4.185, 1.956], [2.913, 5.034, 3.912], [0.988, 9.522, 2.715], [6.589, 9.205, 6.923], [1.445, 2.359, 5.815], [10.687, 10.524, 11.035], [2.23, 10.651, 11.013], [7.146, 5.672, 0.713], [4.778, 10.453, 10.449], [4.116, 2.416, 6.405], [0.58, 6.393, 0.231], [1.329, 6.822, 2.957], [7.931, 3.537, 2.009], [4.474, 7.744, 8.186], [8.554, 0.703, 6.256], [6.11, 7.909, 4.284], [7.613, 7.452, 8.817], [1.33, 1.32, 2.378], [10.904, 2.76, 7.927], [7.039, 0.034, 2.651], [6.002, 8.857, 1.79], [3.569, 1.801, 10.849], [10.931, 6.909, 5.514], [2.391, 2.813, 8.364], [3.88, 6.77, 5.856], [3.743, 8.609, 3.313], [0.013, 9.422, 6.502], [6.01, 1.918, 1.354], [10.735, 0.461, 4.034], [8.698, 5.814, 7.115], [0.204, 4.629, 4.078], [3.782, 9.338, 6.182], [2.572, 4.582, 6.449], [10.139, 7.782, 7.96], [9.309, 3.006, 5.363], [5.158, 10.904, 4.293], [5.031, 4.514, 5.292], [2.654, 7.91, 0.803], [8.067, 2.796, 7.783], [2.229, 10.914, 4.469], [8.826, 8.311, 5.498], [7.827, 10.002, 0.275], [8.842, 1.434, 1.038], [5.222, 6.904, 10.565], [1.927, 7.833, 7.378], [6.669, 2.424, 5.561], [1.036, 8.403, 9.807], [4.741, 4.469, 0.47], [4.811, 2.354, 3.713], [8.746, 5.93, 2.843], [9.723, 5.767, 9.537], [5.05, 6.505, 2.176], [3.989, 0.332, 1.826], [9.755, 4.671, 0.769], [8.508, 9.108, 2.727]], "Si": [[1.792, 7.32, 10.67], [3.58, 5.271, 5.369], [8.356, 5.061, 1.588], [0.891, 11.027, 10.211], [1.089, 11.063, 3.329], [7.486, 2.355, 0.944], [2.593, 2.949, 6.718], [8.15, 2.265, 6.224], [10.192, 8.085, 6.311], [7.659, 1.811, 9.028], [1.428, 5.221, 3.194], [4.311, 6.478, 9.278], [0.872, 2.804, 9.135], [7.366, 9.754, 1.814], [5.271, 7.945, 2.924], [3.703, 0.196, 0.21], [5.514, 5.868, 0.733], [10.739, 5.239, 10.673], [5.169, 2.863, 5.201], [8.954, 6.686, 8.468], [3.412, 7.989, 6.904]]}}, "structure_relaxed_by_dft": {"cubic_cell_side_angstrom": 11.024, "positions_angstrom": {"Al": [[9.08, 0.095, 10.942], [2.215, 8.261, 2.392], [0.743, 8.824, 8.144], [5.396, 0.815, 2.768], [3.666, 10.019, 4.603]], "La": [[10.055, 7.632, 3.298], [4.843, 3.016, 9.402], [10.646, 4.619, 6.319], [10.44, 2.627, 2.818], [6.561, 6.952, 6.454], [3.324, 2.905, 1.812], [11.003, 0.672, 6.384], [6.371, 9.615, 9.126], [7.287, 10.121, 4.974]], "O": [[8.687, 0.643, 9.32], [4.88, 5.169, 8.466], [0.853, 10.577, 8.558], [0.766, 1.568, 10.16], [6.209, 1.217, 8.642], [7.395, 2.804, 10.326], [0.674, 4.111, 9.973], [2.749, 6.292, 9.719], [1.426, 4.204, 1.924], [2.929, 4.993, 3.904], [0.985, 9.495, 2.669], [6.527, 9.137, 6.884], [1.464, 2.381, 5.762], [10.624, 10.428, 10.995], [2.22, 10.573, 10.969], [7.132, 5.701, 0.714], [4.764, 10.417, 10.406], [4.132, 2.411, 6.38], [0.565, 6.349, 0.265], [1.352, 6.812, 2.979], [7.831, 3.53, 2.013], [4.435, 7.728, 8.163], [8.566, 0.691, 6.237], [6.085, 7.866, 4.288], [7.562, 7.413, 8.815], [1.313, 1.335, 2.336], [10.863, 2.708, 7.886], [7.005, 0.054, 2.662], [5.955, 8.84, 1.802], [3.536, 1.794, 10.795], [10.871, 6.85, 5.499], [2.389, 2.771, 8.33], [3.872, 6.776, 5.818], [3.719, 8.593, 3.33], [0.018, 9.356, 6.452], [5.958, 1.883, 1.31], [10.659, 0.468, 3.978], [8.652, 5.79, 7.09], [0.229, 4.605, 4.07], [3.687, 9.351, 6.192], [2.603, 4.583, 6.458], [10.069, 7.765, 7.94], [9.294, 2.998, 5.292], [5.116, 10.885, 4.297], [5.059, 4.524, 5.287], [2.664, 7.852, 0.806], [8.066, 2.822, 7.723], [2.174, 10.89, 4.461], [8.764, 8.261, 5.468], [7.765, 9.989, 0.263], [8.802, 1.446, 1.031], [5.188, 6.901, 10.524], [1.893, 7.748, 7.358], [6.676, 2.402, 5.507], [1.019, 8.346, 9.779], [4.742, 4.456, 0.453], [4.804, 2.376, 3.685], [8.745, 5.878, 2.853], [9.699, 5.727, 9.5], [5.017, 6.477, 2.185], [3.95, 0.327, 1.834], [9.695, 4.598, 0.767], [8.48, 9.073, 2.693]], "Si": [[1.784, 7.262, 10.638], [3.595, 5.266, 5.356], [8.31, 5.036, 1.594], [0.877, 10.94, 10.174], [1.065, 0.011, 3.282], [7.433, 2.351, 0.927], [2.607, 2.944, 6.691], [8.156, 2.252, 6.177], [10.128, 8.034, 6.282], [7.663, 1.831, 8.969], [1.445, 5.207, 3.187], [4.291, 6.449, 9.236], [0.87, 2.758, 9.102], [7.322, 9.732, 1.806], [5.235, 7.919, 2.934], [3.68, 0.195, 0.216], [5.495, 5.865, 0.734], [10.698, 5.184, 10.648], [5.179, 2.865, 5.173], [8.903, 6.649, 8.456], [3.373, 7.97, 6.884]]}}, "run_times": ["melt and quench on the learned potential PET-MAD-S 1.6 (with VASP's single points, to correct its pressure), 6 runs (98 atoms): 7,410 to 9,268 s each on 4 vCPUs (AMD EPYC).", "r²SCAN+rVV10 relaxation in VASP, 6 runs (98 atoms): 328 to 993 s each on 16 vCPUs (AMD EPYC, Intel Xeon).", "r²SCAN response to a field in VASP, 4 runs (98 atoms): 1,508 to 2,948 s each on 16 vCPUs (AMD EPYC).", "r²SCAN+rVV10 force constants in VASP, 4 runs (98 atoms): 597 to 843 s each on 16 vCPUs (AMD EPYC).", "r²SCAN+rVV10 elastic constants in VASP, 6 runs (98 atoms): 956 to 1,420 s each on 16 vCPUs (AMD EPYC, Intel Xeon).", "HSE06 levels in VASP, 4 runs (98 atoms): 192 to 296 s each on 16 vCPUs (AMD EPYC).", "r²SCAN optical spectrum in VASP, 4 runs (98 atoms): 544 to 1,202 s each on 16 vCPUs (AMD EPYC, Intel Xeon)."]}